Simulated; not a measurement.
{"formula": "La2Au17", "space_group": "R-3m", "property": "plasma frequency and Fermi velocity", "method": {"name": "r²SCAN", "program": "The DFT code and BoltzTraP2 26.3.1", "known_error": "In our tests on 28 metals, its plasma frequencies missed the measured ones by 13% in the median and were mostly too high, most of all in the magnets Fe and FeSn, at 1.7 and 2.6 times the measured."}, "notes": ["BoltzTraP2 interpolated the bands from 1248 irreducible k-points. The sums over the Fermi surface are at 300 K, without spin–orbit coupling. The plasma frequency is Drude's, unscreened. All electrons are taken to have one mean free path λ, which isn't calculated. Correlations that make electrons heavier are left out."], "structure": {"cell": {"a": 9.594, "c": 14.188}, "sites": [["La", "6c", 0, 0, 0.337], ["Au", "6c", 0, 0, 0.1029], ["Au", "9d", 0.5, 0, 0.5], ["Au", "18f", 0.3024, 0, 0], ["Au", "18h", 0.1613, 0.8387, 0.4817]], "relaxed_in": "r²SCAN", "starting_structure": "a calculated one from the Alexandria database"}, "values": {"plasma_frequency_eV": 3.86, "rms_fermi_velocity_1e5_m_per_s": 5.33, "resistivity_times_mean_free_path_1e-16_ohm_m2": 18.7, "lowest_plasma_frequency_eV": 3.5, "highest_plasma_frequency_eV": 4.51, "resistivity_times_mean_free_path_along_best_axis_1e-16_ohm_m2": 14.6, "resistivity_times_mean_free_path_along_worst_axis_1e-16_ohm_m2": 21.7}, "ground_state": {"method": "r²SCAN", "program": "dft", "energy_above_hull_meV_per_atom": 26, "magnetic_order": "none"}, "notes_on_the_results": {"notes": ["The plasma frequency is 3.50 eV in the ab plane and 4.51 along c, with a root mean square of 3.86. On their own k-mesh, these sums have 0.40 states per eV and atom at the Fermi level.", "The resistivity times λ is 21.7 × 10⁻¹⁶ Ω m² in the ab plane and 14.6 along c, with a harmonic mean of 18.7."]}, "run_times": {"this_property": ["r²SCAN single point with band energies, 11 runs (19 atoms, 112 k-points): from 15 s (bands at 31 k-points) to 3.8 min (bands at 416 k-points) on 16 vCPUs (Intel Xeon), summing to 20 min.", "BoltzTraP2, band interpolation and Boltzmann transport, 5 runs (19 atoms, 7 bands): from 2 s (31 irreducible k-points) to 9 s (1,248 irreducible k-points) on 4 vCPUs (AMD EPYC), summing to 21 s.", "Together these used 5.2 vCPU-hours."]}}